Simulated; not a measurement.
{"formula": "La3SnC", "space_group": "Pm-3m", "property": "plasma frequency and Fermi velocity", "method": {"name": "r²SCAN", "program": "The DFT code and BoltzTraP2 26.3.1", "known_error": "In our tests on 28 metals, its plasma frequencies missed the measured ones by 13% in the median and were mostly too high, most of all in the magnets Fe and FeSn, at 1.7 and 2.6 times the measured."}, "notes": ["BoltzTraP2 interpolated the bands from 70 irreducible k-points. The sums over the Fermi surface are at 300 K, without spin–orbit coupling. The plasma frequency is Drude's, unscreened. All electrons are taken to have one mean free path λ, which isn't calculated. Correlations that make electrons heavier are left out."], "structure": {"cell": {"a": 5.223}, "sites": [["La", "3c", 0, 0.5, 0.5], ["Sn", "1a", 0, 0, 0], ["C", "1b", 0.5, 0.5, 0.5]], "relaxed_in": "r²SCAN", "starting_structure": "a calculated one from the Materials Project"}, "values": {"plasma_frequency_eV": 2.97, "rms_fermi_velocity_1e5_m_per_s": 4.46, "resistivity_times_mean_free_path_1e-16_ohm_m2": 24.8}, "ground_state": {"method": "r²SCAN", "program": "dft", "energy_above_hull_meV_per_atom": 0, "magnetic_order": "none"}, "notes_on_the_results": {"notes": ["On their own k-mesh, these sums have 0.48 states per eV and atom at the Fermi level."]}, "run_times": {"this_property": ["r²SCAN single point with band energies, 2 runs (5 atoms, 500 k-points): 14 s (bands at 28 k-points) and 18 s (bands at 70 k-points) on 4 vCPUs (AMD EPYC).", "r²SCAN single point with band energies (5 atoms, 500 k-points, bands at 320 k-points): 13 s on 16 vCPUs (AMD EPYC).", "BoltzTraP2, band interpolation and Boltzmann transport, 2 runs (5 atoms, 6 bands): 2 s (28 irreducible k-points) and 3 s (70 irreducible k-points) on 4 vCPUs (Intel Xeon).", "Together these used 5.9 vCPU-minutes."]}}